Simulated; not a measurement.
{"formula": "Y0.5Sc0.5VO4", "space_group": "I4_1/a", "property": "random alloy", "of": {"alloy": "Y1-xScxVO4", "x": 0.5}, "method": {"name": "r²SCAN on a special quasirandom cell of 120 atoms, at 0 K and without the entropy of mixing; the gap is HSE06's without spin–orbit coupling, self-consistent on one k-point, plus what a dense mesh adds in the end members, and with degenerate band edges averaged", "program": "The DFT code, and icet 4.0 for the arrangement", "known_error": "In our tests on 35 oxides of early transition metals to which it gave over 4 eV, HSE06's gap was always wider than the measured one, mostly an edge of absorption, by 1.0 eV on average; in 15 alloys, mostly of tetrahedral semiconductors, its bowing was 0.2 eV off on average."}, "notes": ["A point with no name holds a band edge of an end member, and in the alloy may lie on a valley's slope.", "In our tests two codes' mixing energies differed by up to 1.3 meV per atom, which here would be 0.03 eV in the interaction parameter.", "The distances are means over each shared site's 8 nearest atoms.", "The formation energy is relative to hcp Sc (ferromagnetic in r²SCAN, unlike the real metal; the moments lower that metal by about 40 meV per Sc atom), hcp Y (ferromagnetic in r²SCAN, unlike the real metal; the moments lower that metal by about 40 meV per Y atom), bcc V and O₂ molecules.", "Coordinates of k are in the reciprocal axes of the conventional cell."], "values": {"band_gap_eV": 4.15, "band_gap_with_spin_orbit_eV": 4.15, "gap_type": "direct", "valence_top_at": "Γ", "conduction_bottom_at": "Γ", "gaps_to_the_conduction_edge_at_other_points_eV": {"near k = (0.55, 0.38, 0)": 4.23, "near k = (0.01, 0.27, 1)": 4.4}, "bowing_at_this_x_eV": 0.16, "end_members_gaps_in_this_structure_eV": {"YVO4": 4.4, "ScVO4": 3.98}, "mixing_energy_meV_per_atom": 9.6, "interaction_parameter_eV_per_shared_site": 0.232, "formation_energy_eV_per_atom": -3.183, "density_g_per_cm3": 4.53, "volume_Å3_per_atom": 11.1, "volume_above_vegards_law_percent": 0.1, "mean_nearest_neighbour_distances_Å": {"Y–O": 2.35, "Sc–O": 2.25}}, "structure": {"origin_choice": 2, "cell": {"a": 4.936, "c": 10.936}, "sites": [[{"Y": 0.5, "Sc": 0.5}, "4a", 0, 0.25, 0.125], ["V", "4b", 0, 0.25, 0.625], ["O", "16f", 0.1536, 0.0071, 0.294]], "relaxed_in": "r²SCAN", "starting_structure": "one between the relaxed YVO4 and ScVO4, both begun in the structure of YVO4, which is a calculated one from the Materials Project"}, "ground_state": {"method": "r²SCAN", "program": "dft", "energy_above_hull_meV_per_atom": 33}, "notes_on_the_results": {"notes": ["Among measured and predicted phases the hull is of ScVO4 (I4_1/amd) and YVO4 (I4_1/amd), and lies 23 meV per atom below the end members in this structure, from which the mixing energy is taken.", "The structure is the supercell's average, in YVO4's symmetry, and the atoms lie up to 0.14 Å from its sites. A learned potential took the relaxation's first steps, and DFT finished it."]}, "run_times": {"this_property": ["r²SCAN single point, 2 runs (12 atoms): 14 s (75 k-points, spin-polarised) and 16 s (256 k-points) on 4 vCPUs.", "r²SCAN relaxation (12 atoms, 75 k-points, 6 steps): 10 s on 4 vCPUs (AMD EPYC).", "r²SCAN single point with band energies, 2 runs (12 atoms, 75 k-points): 7 s (bands at 3 k-points) and 11 s (bands at 80 k-points) on 4 vCPUs (Intel Xeon 6975P-C).", "The learned potential PET-OMat, first guess at the structure, which DFT may not use (12 atoms): 9 s on 4 vCPUs (AMD EPYC).", "r²SCAN single point, 4 runs (12 atoms): from 4 s (75 k-points, spin-polarised) to 5 s (288 k-points) on 4 vCPUs (AMD EPYC), summing to 17 s.", "r²SCAN relaxation (12 atoms, 75 k-points, 6 steps): 6 s on 4 vCPUs (AMD EPYC).", "r²SCAN relaxation (120 atoms, 2×2×2 k-mesh, 4 steps): 60 s on 16 vCPUs (AMD EPYC).", "r²SCAN single point with band energies, 4 runs (12 atoms): from 3 s (75 k-points, bands at 3 k-points) to 6 s (75 k-points, bands at 80 k-points) on 4 vCPUs (AMD EPYC), summing to 15 s.", "r²SCAN single point with band energies (120 atoms, 1 k-point, bands at 9 k-points): 54 s on 16 vCPUs (AMD EPYC).", "The learned potential PET-MAD, relaxations of the shaken end members, with the choice of their supercell (120 atoms): 67 s on 4 vCPUs (AMD EPYC).", "HSE06 single point with band energies, 4 runs (12 atoms, bands at 3 k-points): from 11 s (32 k-points) to 16 s (10 k-points) on 16 vCPUs (AMD EPYC), summing to 54 s.", "icet and the learned potential PET-MAD, search for a special quasirandom structure, and its relaxation to start DFT from (120 atoms): 72 s on 4 vCPUs (AMD EPYC).", "r²SCAN+SOC single point with band energies, 2 runs (12 atoms, 10 k-points, bands at 3 k-points): 5 s each on 4 vCPUs (AMD EPYC).", "HSE06 single point with unfolded bands (120 atoms, 1 k-point, bands at 3 k-points): 26 min on 16 vCPUs (AMD EPYC).", "Together these used 8.0 vCPU-hours.", "Its runs, timed or not, include those on its pure end members."]}}